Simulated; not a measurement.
{"formula": "RbNaThCl6", "space_group": "P-31c", "property": "effective masses", "method": {"name": "r²SCAN+rVV10 without spin–orbit coupling or phonons, as the bare bands' conductivity masses, averaged over each edge's carriers at 300 K", "program": "The DFT code and BoltzTraP2 26.3.1"}, "notes": ["A carrier's mass is the harmonic mean over directions.", "The distance to the next band is the least at one k-point, among the states within 0.1 eV of the edge.", "A density-of-states mass gives the effective density of states at 300 K, and can lie under the conductivity mass where a band isn't parabolic.", "Values are capped at 50 mₑ. A heavier mass is only rough, and the interpolation's noise can make it far too light.", "In reality an actinide's 5f bands are much changed by spin–orbit coupling and by correlation, which are left out, so the figures for any edge that is made of them are only a rough guide.", "Coordinates of k are in the reciprocal axes of the conventional cell.", "The remaining notes are on the crystal's structure and ground state.", "The gap of a halide in r²SCAN+rVV10 is typically 25 to 35% too narrow, by our tests."], "caution": "Some of these results are doubtful; see the notes after them.", "structure": {"cell": {"a": 7.158, "c": 13.543}, "sites": [["Rb", "2b", 0, 0, 0], ["Na", "2c", "1/3", "2/3", 0.25], ["Th", "2d", "2/3", "1/3", 0.25], ["Cl", "12i", 0.0091, 0.3764, 0.6363]], "relaxed_in": "r²SCAN+rVV10", "starting_structure": "a calculated one from the Alexandria database"}, "values": {"electron_mass_mₑ": "over 50", "electron_masses_by_direction_mₑ": {"in the ab plane": "over 50", "along c": "over 50"}, "electron_density_of_states_mass_mₑ": 37, "effective_density_of_conduction_states_at_300_K_per_cm3": 5.6e+21, "conduction_bottom_at": "M", "distance_to_the_next_conduction_band_eV": 0.0, "hole_mass_mₑ": 21, "hole_masses_by_direction_mₑ": {"in the ab plane": 25, "along c": 16}, "hole_density_of_states_mass_mₑ": 25, "effective_density_of_valence_states_at_300_K_per_cm3": 3.2e+21, "valence_top_at": "near k = (0.19, 0.19, 0.41)", "distance_to_the_next_valence_band_eV": 0.0}, "ground_state": {"method": "r²SCAN+rVV10", "program": "dft", "energy_above_hull_meV_per_atom": 51, "magnetic_order": "none"}, "notes_on_the_results": {"notes": ["The conduction band comes within 0.02 eV of its bottom at a point near k = (0.19, 0.19, 0.41) too.", "Electrons, whose edge lies at M: 680 mₑ in the ab plane and 1800 along c, with a harmonic mean of 860. Their band comes within 0.02 eV of that edge at a point near k = (0.19, 0.19, 0.41), where the gap counts as direct. Their density-of-states mass, with all bands and valleys, is 36.9 mₑ. Two bands meet at the edge, to within 5 meV.", "HSE06 puts a band edge in another valley, so the masses may differ from these.", "With spin–orbit coupling the conduction bottom is at Γ, so the electrons' masses may differ from these.", "A check of the slopes at some points suggests that the interpolation makes the holes about 10% too heavy."], "on_the_method": {"known_error": "We have no test on bands as narrow as its electrons' and holes', whose masses depend strongly on the functional, and whose real carriers often hop as small polarons."}}, "run_times": {"this_property": ["r²SCAN+rVV10 single point with band energies, 5 runs (18 atoms, 32 k-points): from 10 s (bands at 17 k-points) to 52 s (bands at 320 k-points) on 16 vCPUs, summing to 2.3 min.", "r²SCAN+rVV10 single point with band energies (18 atoms, 32 k-points, bands at 2 k-points): 16 s on 4 vCPUs (Intel Xeon).", "BoltzTraP2, band interpolation and Boltzmann transport (18 atoms, 30 bands, 139 irreducible k-points): 6 s on 4 vCPUs (Intel Xeon).", "Together these used 39 vCPU-minutes."]}}